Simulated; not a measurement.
{"formula": "YPt3Ga6", "space_group": "P2_1/m", "property": "plasma frequency and Fermi velocity", "method": {"name": "r²SCAN", "program": "The DFT code and BoltzTraP2 26.3.1", "known_error": "In our tests on 28 metals, its plasma frequencies missed the measured ones by 13% in the median and were mostly too high, most of all in the magnets Fe and FeSn, at 1.7 and 2.6 times the measured."}, "notes": ["BoltzTraP2 interpolated the bands from 1166 irreducible k-points. The sums over the Fermi surface are at 300 K, without spin–orbit coupling. The plasma frequency is Drude's, unscreened. All electrons are taken to have one mean free path λ, which isn't calculated. Correlations that make electrons heavier are left out."], "caution": "The crystal's structure or ground state is in some doubt; see the notes after the results.", "values": {"plasma_frequency_eV": 4.07, "rms_fermi_velocity_1e5_m_per_s": 5.84, "resistivity_times_mean_free_path_1e-16_ohm_m2": 18.6, "lowest_plasma_frequency_eV": 2.48, "highest_plasma_frequency_eV": 5.68, "resistivity_times_mean_free_path_along_best_axis_1e-16_ohm_m2": 9.73, "resistivity_times_mean_free_path_along_worst_axis_1e-16_ohm_m2": 44.8}, "structure": {"cell": {"a": 8.676, "b": 4.255, "c": 9.493, "beta": 94.04}, "sites": [["Y", "2e", 0.0541, 0.25, 0.297], ["Pt", "2e", 0.1712, 0.25, 0.8861], ["Pt", "2e", 0.3924, 0.25, 0.1558], ["Pt", "2e", 0.7284, 0.25, 0.4888], ["Ga", "2e", 0.1697, 0.25, 0.6143], ["Ga", "2e", 0.4277, 0.25, 0.4294], ["Ga", "2e", 0.4638, 0.25, 0.904], ["Ga", "2e", 0.7104, 0.25, 0.7486], ["Ga", "2e", 0.6904, 0.25, 0.2199], ["Ga", "2e", 0.8953, 0.25, 0.9707]], "relaxed_in": "r²SCAN", "starting_structure": "a calculated one from the Alexandria database"}, "ground_state": {"method": "r²SCAN", "program": "dft", "energy_above_hull_meV_per_atom": 61, "magnetic_order": "none"}, "notes_on_the_results": {"notes": ["The plasma frequency is 5.68 eV along b, 3.35 at 14° from [10−1] and 2.48 at 19° from [101], with a root mean square of 4.07. On their own k-mesh, these sums have 0.32 states per eV and atom at the Fermi level.", "The resistivity times λ is 9.73 × 10⁻¹⁶ Ω m² along b, 27.8 at 12° from [10−1] and 44.8 at 17° from [101], with a harmonic mean of 18.6.", "The remaining notes are on the crystal's structure and ground state.", "The crystal's relaxation moved far from the starting structure."]}, "run_times": {"this_property": ["r²SCAN single point with band energies, 8 runs (20 atoms, 140 k-points): from 26 s (bands at 65 k-points) to 2.1 min (bands at 320 k-points) on 16 vCPUs (Intel Xeon), summing to 10 min.", "BoltzTraP2, band interpolation and Boltzmann transport, 4 runs (20 atoms, 9 bands): from 4 s (65 irreducible k-points) to 11 s (1,166 irreducible k-points) on 4 vCPUs (AMD EPYC), summing to 27 s.", "Together these used 2.8 vCPU-hours."]}}